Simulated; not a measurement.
{"formula": "CuH2C10O4F12", "space_group": "P-1", "property": "magnetic ground state among collinear orders", "method": {"name": "r²SCAN+rVV10", "program": "dft", "known_error": "On insulators without a U in our tests, it told rightly whether a magnet has a net moment or is an antiferromagnet in 124 of 135, missed measured ordered moments by 0.4 μB on average, and gave an order to 9 of 22 that really have none. Its competing phases and elements may have used any of our builds. Put on one zero, their energies agreed within 0.13 meV per atom in nine of ten, but about one magnetic run in fifty ended in another state."}, "notes": ["The moments are spins alone, and a site's is that within a sphere whose radius is about 0.4 of its atom's shortest bond.", "A label such as O1 counts that element's sites, in the structure's order.", "r²SCAN binds monovalent Cu in oxides too weakly against divalent Cu and the metal, by about 0.1 eV for each Cu atom in our test against measurement. So it makes Cu₂O unstable against CuO and Cu, though the real one is stable.", "Without a U, the gap in r²SCAN+rVV10 of a compound with moments on an open d shell can be several times too narrow."], "caution": "Some of these results are doubtful; see the notes after them.", "structure": {"cell": {"a": 5.173, "b": 5.709, "c": 11.382, "alpha": 98.55, "beta": 101.91, "gamma": 93.95}, "sites": [["Cu", "1a", 0, 0, 0], ["H", "2i", 0.4773, 0.9375, 0.3506], ["C", "2i", 0.1381, 0.2626, 0.377], ["C", "2i", 0.1649, 0.112, 0.2572], ["C", "2i", 0.3611, 0.9572, 0.2633], ["C", "2i", 0.3755, 0.3453, 0.8269], ["C", "2i", 0.4127, 0.8306, 0.158], ["O", "2i", 0.0066, 0.1526, 0.164], ["O", "2i", 0.301, 0.8333, 0.0491], ["F", "2i", 0.1157, 0.7166, 0.6197], ["F", "2i", 0.2031, 0.2903, 0.7193], ["F", "2i", 0.2615, 0.4822, 0.388], ["F", "2i", 0.2362, 0.3508, 0.9144], ["F", "2i", 0.2487, 0.169, 0.4745], ["F", "2i", 0.4933, 0.5649, 0.8346]], "relaxed_in": "r²SCAN+rVV10", "starting_structure": "a measured one from the Crystallography Open Database"}, "values": {"magnetic_order": "ferromagnetic", "kind_of_order_is_decided_in_this_method": false, "net_moment_μB_per_formula_unit": 1.0, "magnetisation_T": 0.036, "site_moments_μB": {"Cu": 0.66, "O1": 0.06, "O2": 0.06}}, "ground_state": {"method": "r²SCAN+rVV10", "program": "dft", "energy_above_hull_meV_per_atom": 209}, "notes_on_the_results": {"notes": ["The lowest orders that were compared lie within 1 meV per magnetic atom of each other, so in this method the crystal would order only below about 10 K, if at all, unless other pairs of spins couple more strongly.", "Its volume ends 7% smaller than in the measured structure from which it began. The calculation leaves out thermal and zero-point expansion.", "The magnetic order is undecided, since the lowest states are too close to rank with confidence. One of them has opposed spins and no net moment, and the values are for another.", "This is the lowest state found from nine collinear starts. With the full k-points, and relaxed only where that promised a gain, the best other state, in which the share of Cu–Cu pairs that are opposed is none at 5.17 Å, none at 5.71 Å and all at 11.38 Å, lies within 0.1 meV per Cu of it."]}}